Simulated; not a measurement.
{"material": "amorphous Si₅₀B₂₅K₂₅ oxide", "nominal_atomic_percent": {"B": 10.0, "K": 10.0, "O": 60.0, "Si": 20.0}, "how_its_cells_were_made": "The learned potential PET-MAD-S 1.6 cooled 6 melts of about 100 atoms (starting temperature 3900 to 4500 K) at 110 to 120 K/ps, with its pressure corrected to DFT's, to 45% of their starting temperature, and then to 300 K in a few ps. VASP, in r²SCAN+rVV10 without spin, then relaxed each glass's atoms and volume at 0 K. Springs kept the hot anions from pairing. So fast a quench leaves more disorder than a real glass has, and the composition may really crystallise or unmix.", "caution": "Some of these results are doubtful; see the notes after them.", "cell": "Number 3 of 6. One cell's values scatter about the glass's.", "atoms_in_the_cell": {"B": 10, "K": 10, "O": 60, "Si": 20}, "structure": {"method": "A learned potential's quench, last relaxed in r²SCAN+rVV10 by our DFT code.", "cubic_cell_side_angstrom": 11.508, "positions_angstrom": {"B": [[6.86, 2.42, 2.41], [8.22, 7.02, 9.25], [1.04, 0.73, 4.71], [0.9, 4.96, 4.39], [8.27, 8.61, 3.21], [11.02, 4.35, 10.18], [11.21, 2.85, 5.37], [3.95, 7.08, 7.6], [2.13, 1.13, 0.03], [6.78, 10.14, 1.0]], "K": [[7.35, 2.29, 5.65], [10.25, 11.07, 0.53], [8.16, 4.24, 0.07], [2.52, 9.23, 11.22], [10.99, 6.93, 1.97], [4.99, 5.1, 2.32], [3.01, 7.86, 4.46], [10.15, 1.34, 8.97], [7.43, 7.0, 5.47], [3.87, 1.1, 2.52]], "O": [[2.26, 2.03, 10.45], [6.31, 1.27, 10.16], [6.22, 4.81, 6.79], [5.93, 2.69, 3.3], [2.83, 2.79, 8.05], [7.37, 10.96, 0.12], [6.69, 9.78, 8.73], [7.11, 3.49, 8.97], [10.27, 8.3, 6.19], [3.54, 9.92, 6.24], [0.08, 5.51, 10.6], [8.13, 9.72, 6.62], [8.74, 7.41, 3.21], [8.67, 4.6, 7.09], [2.43, 4.63, 10.05], [6.04, 10.69, 2.04], [3.84, 5.78, 7.26], [10.02, 2.86, 4.54], [6.5, 6.18, 0.53], [0.76, 3.75, 4.76], [11.0, 5.91, 7.06], [4.86, 5.99, 4.81], [2.91, 0.15, 0.33], [10.93, 3.26, 6.71], [6.59, 1.86, 1.16], [7.33, 6.02, 8.94], [5.34, 2.07, 7.73], [5.18, 7.67, 7.9], [9.99, 10.72, 5.07], [10.27, 4.27, 9.04], [0.34, 1.52, 5.44], [7.01, 9.0, 3.82], [4.13, 3.58, 5.88], [4.98, 10.84, 4.3], [10.54, 10.44, 7.66], [8.0, 0.6, 7.8], [3.72, 1.03, 6.05], [0.1, 10.29, 10.15], [2.82, 7.86, 7.56], [1.73, 11.46, 4.04], [8.81, 1.62, 11.2], [2.1, 6.73, 0.38], [1.59, 10.22, 7.95], [9.88, 0.77, 2.94], [1.41, 4.21, 0.95], [11.08, 3.2, 10.91], [1.09, 6.12, 3.98], [1.02, 1.51, 0.88], [0.12, 8.16, 8.46], [7.6, 0.02, 4.08], [6.93, 8.79, 0.98], [4.63, 3.25, 9.92], [9.16, 7.32, 8.32], [8.09, 7.66, 10.43], [9.04, 9.78, 2.77], [8.22, 2.84, 2.63], [5.87, 11.06, 6.66], [4.03, 9.77, 8.89], [10.77, 3.12, 2.02], [5.49, 8.19, 10.46]], "Si": [[5.4, 8.88, 9.02], [3.95, 2.38, 6.94], [4.52, 11.14, 5.84], [10.56, 7.41, 7.53], [7.31, 4.74, 7.96], [1.62, 5.38, 11.28], [5.86, 2.46, 9.21], [9.72, 9.84, 6.4], [0.17, 9.8, 8.68], [7.23, 10.79, 7.53], [6.72, 7.58, 11.4], [0.36, 2.98, 0.83], [10.26, 4.51, 7.44], [3.02, 3.17, 9.64], [7.35, 1.09, 11.42], [4.75, 5.08, 6.08], [6.4, 10.49, 3.6], [9.15, 11.07, 3.74], [2.96, 9.48, 7.69], [9.71, 2.41, 3.02]]}}, "density": {"method": "The volume that VASP's r²SCAN+rVV10 gave after the learned potential's quench.", "known_error": "It was 4% from the measured density (root mean square) in 45 oxide glasses and dense films.", "g_per_cm3": 2.2}, "thermal_conductivity": {"method": "Calculated by the harmonic theory of Allen and Feldman, in r²SCAN+rVV10 without spin, by our plane-wave PAW DFT code. That relaxed the cell's atoms again at its volume, to 0.003 eV/Å, and found its force constants by perturbation theory, at 500 eV and Γ. They were interpolated to 4×4×4 wavevectors, with the long-ranged forces of the Born charges. A mode's diffusivity sums its couplings to the others by the heat flux, and we gave that sum's delta function a Gaussian's standard deviation of 1.4 meV, which is four spacings of the lower half of the modes. The modes have Bose–Einstein statistics, and the structure is frozen at every temperature. Anharmonicity, the long free paths of sound waves, any electrons' heat and a film's interfaces are left out.", "known_error": "It usually reads low, and it failed its check on films. For about 55 bulk oxide glasses at room temperature, it gave a median 0.8 of the measured value, and 0.65 to 1.1 for eight in ten. About a quarter of those were measured as diffusivities, which we multiplied by our own heat capacities. For 19 oxide and nitride films the median was 0.8 too, but that range was 0.5 to 1.6, and it predicted the changes between one laboratory's films no better than assuming none. In–Zn and In–Ga–Zn oxides read 0.45 to 0.75, and no oxide of Hf or Zr could be checked. Other temperatures are nearly unchecked, and the cold values can be much lower still, as Si₃N₄'s was at 100 K.", "at_300_k_w_per_m_k": 0.542, "along_x_y_and_z_at_300_k_w_per_m_k": [0.564, 0.52, 0.544], "by_temperature_w_per_m_k": {"100 K": 0.318, "150 K": 0.403, "200 K": 0.463, "250 K": 0.508, "300 K": 0.542, "400 K": 0.591, "500 K": 0.623, "600 K": 0.644}}, "dielectric_response": {"method": "Perturbation theory in r²SCAN+rVV10 by our DFT code, on a shifted 2×2×2 mesh, with the ions' part from the harmonic modes at Γ. One soft mode can dominate that part in a cell.", "known_error": "These weren't themselves checked against measurements. In 356 oxide cells both constants were a median 2% above those of a method in VASP, whose static constant erred by about 25% against measured oxides. That one was 1.6 to 1.8 times too high for five of nine films with much La or Zr, and only 0.4 to 0.6 of the four highest measured constants, those of Nb₂O₅, SrTa₂O₆, LaLuO₃ and a bismuth borate.", "electronic_dielectric_constant": 2.17, "static_dielectric_constant": 5.39, "mean_born_charges_e": {"B": 2.01, "K": 1.17, "O": -1.55, "Si": 3.06}}, "notes_on_the_results": {"caution": ["In this cell, as last relaxed in r²SCAN+rVV10 by our DFT code, boron has only two neighbours within 2 Å at 2 of 10 sites. The learned potential's fast quench often leaves such atoms, which a real glass needn't have. In r²SCAN+rVV10, cells with them typically have a harmonic mode at 1,800 to 2,100 cm⁻¹, which cells without them lack."]}, "run_times": ["r²SCAN+rVV10 relaxation, perturbation theory with a field and Allen–Feldman sums in our DFT code (100 atoms): 439 s on 16 vCPUs (AMD EPYC)."]}